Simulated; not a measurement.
{"formula": "C10H24GaN3", "space_group": "P-1", "property": "band gap under pressure", "method": {"name": "r²SCAN+rVV10, from cells of slightly less and more volume with the shape and atoms relaxed, at 0 K", "program": "dft", "known_error": "In our tests of r²SCAN on nine mostly stiff crystals without moments, the gap's dE/d ln V was on average 1.0 eV from the measured one and its dE/dP 7 meV per GPa, though a soft crystal's error per GPa can be many times that."}, "notes": ["Its molecules, chains or layers are only weakly bound to one another, so the modulus, and any slope per GPa, is rough.", "The remaining notes are on the crystal's structure and ground state.", "In a crystal of molecules, the gap in r²SCAN+rVV10 was typically 35 to 45% narrower than by G₀W₀ in our tests."], "structure": {"cell": {"a": 8.336, "b": 9.173, "c": 9.502, "alpha": 69.36, "beta": 64.16, "gamma": 72.33}, "sites": [["N", "2i", 0.0438, 0.3481, 0.3958], ["N", "2i", 0.2316, 0.1086, 0.3159], ["N", "2i", 0.2285, 0.1546, 0.5516], ["H", "2i", 0.0305, 0.0007, 0.6691], ["H", "2i", 0.052, 0.0949, 0.793], ["H", "2i", 0.0924, 0.2913, 0.1827], ["H", "2i", 0.1079, 0.8401, 0.4728], ["H", "2i", 0.1179, 0.4548, 0.8948], ["H", "2i", 0.1463, 0.2541, 0.9119], ["H", "2i", 0.1902, 0.6841, 0.6127], ["H", "2i", 0.1837, 0.7091, 0.9243], ["H", "2i", 0.2201, 0.6537, 0.4277], ["H", "2i", 0.2225, 0.9391, 0.7251], ["H", "2i", 0.2448, 0.7645, 0.142], ["H", "2i", 0.2536, 0.3844, 0.4323], ["H", "2i", 0.2787, 0.3413, 0.1898], ["H", "2i", 0.2649, 0.0574, 0.1058], ["H", "2i", 0.3072, 0.5173, 0.9641], ["H", "2i", 0.3487, 0.5674, 0.1881], ["H", "2i", 0.3963, 0.9192, 0.2169], ["H", "2i", 0.3996, 0.479, 0.6426], ["H", "2i", 0.3931, 0.9671, 0.4496], ["H", "2i", 0.4165, 0.6804, 0.8856], ["H", "2i", 0.4178, 0.2824, 0.6439], ["H", "2i", 0.4508, 0.3231, 0.7971], ["H", "2i", 0.4511, 0.1575, 0.3368], ["H", "2i", 0.4614, 0.1053, 0.096], ["Ga", "2i", 0.0027, 0.4049, 0.7074], ["C", "2i", 0.1288, 0.7121, 0.5234], ["C", "2i", 0.1265, 0.0423, 0.6904], ["C", "2i", 0.1419, 0.3178, 0.5091], ["C", "2i", 0.1651, 0.276, 0.2604], ["C", "2i", 0.1668, 0.3687, 0.8227], ["C", "2i", 0.243, 0.6451, 0.1431], ["C", "2i", 0.2902, 0.6378, 0.9708], ["C", "2i", 0.3368, 0.0924, 0.4125], ["C", "2i", 0.3447, 0.0446, 0.1765], ["C", "2i", 0.369, 0.363, 0.7217]], "relaxed_in": "r²SCAN+rVV10", "starting_structure": "a measured one from the Crystallography Open Database"}, "values": {"gap_slope_with_pressure_meV_per_GPa": 219, "gap_slope_with_log_volume_eV": -2.29, "least_direct_gap_slope_with_log_volume_eV": -2.29, "hydrostatic_bulk_modulus_GPa": 10.5}, "ground_state": {"method": "r²SCAN+rVV10", "program": "dft", "energy_above_hull_meV_per_atom": 160, "band_gap_eV": 4.5, "magnetic_order": "none"}, "notes_on_the_results": {"notes": ["With 2% less and more volume (steps of 0.02 in ln V), and the shape and atoms relaxed, the pressure changes by +0.23 and −0.19 GPa, which is a bulk modulus of 10.5 GPa. Each 1% of volume changes a by 0.34%, b by 0.22% and c by 0.34%, and the angles too.", "The r²SCAN+rVV10 gap changes by +47 meV when squeezed and by −45 meV when stretched, so dE/d ln V is −2.29 eV and dE/dP is 218.6 meV per GPa.", "The gap stays direct, so the least direct gap has nearly the same slope.", "The remaining notes are on the crystal's structure and ground state.", "Its volume ends 6% smaller than in the measured structure from which it began. The calculation leaves out thermal and zero-point expansion."]}, "run_times": {"this_property": ["r²SCAN+rVV10 relaxation in a fixed cell, 11 runs (76 atoms, 80 k-points): from 36 s (1 step) to 3.0 min (8 steps) on 16 vCPUs (Intel Xeon), summing to 19 min.", "r²SCAN+rVV10 single point with band energies, 3 runs (76 atoms, 3×3×3 k-mesh, bands at 64 k-points): 22 to 44 s each on 16 vCPUs (Intel Xeon), summing to 97 s.", "Together these used 5.5 vCPU-hours."]}}